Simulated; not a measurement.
{"formula": "Cu2CdSnTe2Se2", "space_group": "Fmm2", "property": "Seebeck coefficient against doping and temperature", "of": {"carriers": "electrons"}, "method": {"name": "Boltzmann equation at a constant relaxation time, on HSE06's bands with spin–orbit coupling, as our own script fitted them to its levels and r²SCAN's", "program": "The DFT code and BoltzTraP2 26.3.1", "known_error": "In our tests on five undoped semimetals at 300 K, it had the wrong sign in two, and missed the measured coefficients by 8 to 79 μV/K, while it gave another, Fe₂VAl, a false gap of about 1 eV. In later tests with the DFT code on ScAs and WSi₂, whose bands overlap by over 1 eV, it had the right signs, and missed their small coefficients by up to 7 μV/K. In our tests on 16 doped crystals with gaps under 1 eV in r²SCAN, it missed 66 measured coefficients by 20 μV/K in the median, and nine in ten by under 70."}, "notes": ["BoltzTraP2 interpolated the bands from 201 k-points that symmetry leaves distinct, and misses further points near the edges by about 7 meV.", "The undoped values hang on the gap, and the coefficient above all on the assumption that electrons and holes have the same relaxation time. At 300 K they hold only for a perfect crystal, since a real one's defects can outnumber so few carriers.", "Each mass is that of one parabolic band with as many electrons and the same conductivity or Seebeck coefficient. Those are of the electrons alone, and count the undoped crystal's own among them.", "The values without an axis are for grains of all orientations side by side.", "While one sign of carrier conducts, the coefficient depends on how the relaxation time changes with energy, and not on its length. The second set of values has scattering in proportion to the density of states, which in doped crystals missed measurements by more, nearly always falling short, and sometimes had the wrong sign.", "The highest power factor is sought among the dopings of 10¹⁷ to 10²¹ per cm³ that give the coefficient the carriers' own sign, and leave the Fermi level within 0.5 eV of the gap.", "Doping only moves the Fermi level in the static crystal's bands, which is crude at 10²¹ per cm³. Phonon drag and polarons are left out, and whether the crystal can be so doped or so heated isn't calculated.", "The remaining notes are on the crystal's structure and ground state.", "r²SCAN+rVV10 puts Cu's and Ag's filled d levels too high, so such a compound's gap is typically 0.6 to 1.1 eV too narrow, and can close."], "caution": "Some of these results are doubtful; see the notes after them.", "structure": {"cell": {"a": 8.509, "b": 8.541, "c": 11.839}, "sites": [["Cu", "8b", 0.25, 0.25, 0], ["Cd", "4a", 0, 0, 0.2267], ["Sn", "4a", 0, 0, 0.7333], ["Te", "8c", 0, 0.2505, 0.881], ["Se", "8d", 0.242, 0, 0.5982]], "relaxed_in": "r²SCAN+rVV10", "starting_structure": "a calculated one from the Open Quantum Materials Database"}, "values": {"net_doping_per_cm3": [1e+18, 1e+19, 1e+20, 1e+21], "seebeck_coefficient_microvolt_per_K": {"300 K": [-270, -127, -40, null], "600 K": [-363, -211, -80, null], "900 K": [-192, -253, -117, null]}, "seebeck_coefficient_with_scattering_by_density_of_states_microvolt_per_K": {"300 K": [-148, -52, -11, null], "600 K": [-267, -117, -27, null], "900 K": [-227, -168, -46, null]}, "seebeck_coefficient_by_axis_microvolt_per_K": {"a": {"300 K": [-271, -128, -42, null], "600 K": [-352, -213, -83, null], "900 K": [-126, -249, -121, null]}, "b": {"300 K": [-272, -128, -40, null], "600 K": [-377, -212, -79, null], "900 K": [-275, -261, -117, null]}, "c": {"300 K": [-266, -124, -39, null], "600 K": [-362, -207, -77, null], "900 K": [-200, -250, -112, null]}}, "conductivity_over_relaxation_time_1e18_per_ohm_m_s": {"300 K": [0.21, 1.7, 11, null], "600 K": [0.17, 1.5, 11, null], "900 K": [0.45, 1.4, 10, null]}, "conductivity_over_relaxation_time_by_axis_1e18_per_ohm_m_s": {"a": {"300 K": [0.22, 1.7, 12, null], "600 K": [0.18, 1.6, 12, null], "900 K": [0.53, 1.5, 11, null]}, "b": {"300 K": [0.2, 1.6, 11, null], "600 K": [0.16, 1.4, 11, null], "900 K": [0.39, 1.3, 9.8, null]}, "c": {"300 K": [0.21, 1.6, 11, null], "600 K": [0.17, 1.4, 10, null], "900 K": [0.43, 1.3, 9.5, null]}}, "undoped_seebeck_coefficient_microvolt_per_K": {"300 K": -294, "600 K": -184, "900 K": -135}, "undoped_seebeck_coefficient_with_scattering_by_density_of_states_microvolt_per_K": {"300 K": -508, "600 K": -297, "900 K": -222}, "undoped_seebeck_coefficient_by_axis_microvolt_per_K": {"a": {"300 K": -106, "600 K": -69, "900 K": -53}, "b": {"300 K": -518, "600 K": -334, "900 K": -245}, "c": {"300 K": -347, "600 K": -205, "900 K": -146}}, "undoped_conductivity_over_relaxation_time_1e18_per_ohm_m_s": {"300 K": 0.00035, "600 K": 0.056, "900 K": 0.4}, "undoped_conductivity_over_relaxation_time_by_axis_1e18_per_ohm_m_s": {"a": {"300 K": 0.00043, "600 K": 0.069, "900 K": 0.49}, "b": {"300 K": 0.00028, "600 K": 0.045, "900 K": 0.33}, "c": {"300 K": 0.00034, "600 K": 0.053, "900 K": 0.38}}, "undoped_carriers_of_each_sign_per_cm3": {"300 K": 1100000000000000.0, "600 K": 2.5e+17, "900 K": 2.2e+18}, "fermi_level_above_the_conduction_band_bottom_eV": {"300 K": [0.0, 0.08, 0.28, null], "600 K": [-0.09, 0.05, 0.27, null], "900 K": [-0.12, -0.01, 0.24, null]}, "conductivity_mass_in_electron_masses": {"300 K": [0.13, 0.17, 0.25, null], "600 K": [0.18, 0.19, 0.26, null], "900 K": [0.21, 0.22, 0.28, null]}, "seebeck_mass_in_electron_masses": {"300 K": [0.17, 0.22, 0.29, null], "600 K": [0.23, 0.24, 0.3, null], "900 K": [0.26, 0.27, 0.31, null]}, "highest_power_factor_over_relaxation_time_1e10_W_per_m_K2_s": {"300 K": 2.7, "600 K": 7.7, "900 K": 14}, "doping_at_that_power_factor_per_cm3": {"300 K": 1e+19, "600 K": 4e+19, "900 K": 8e+19}, "seebeck_coefficient_at_that_power_factor_microvolt_per_K": {"300 K": -113, "600 K": -130, "900 K": -131}, "gap_of_these_bands_eV": 0.39}, "ground_state": {"method": "r²SCAN+rVV10", "program": "dft", "energy_above_hull_meV_per_atom": 32, "magnetic_order": "none"}, "notes_on_the_results": {"notes": ["The bands are r²SCAN's, corrected by a fit to HSE06's own levels at 61 k-points. Near the edges the fit misses a point that is left out of it by about 22 meV, on average.", "The bands have a gap of 0.39 eV, against an overlap of 0.05 eV in r²SCAN with spin–orbit coupling. HSE06 was made self-consistent on a thin k-mesh, which can widen a narrow gap by about 0.05 eV.", "Within 0.3 eV of their bottom, the conduction bands have minima at Γ (one valley) and at the zone-boundary point k = (1, 0, 0) (one valley, 0.04 eV higher). Here k is in the reciprocal axes of the conventional cell. Near the valence band's top the fit misses one of HSE06's own levels by 29 meV. Valleys with a barrier of under 15 meV between them count as one.", "If the real crystal has a gap, even HSE06 may leave it too narrow or closed, since the structure was relaxed without one, which can move the bonds that set it.", "The undoped crystal's own electrons and holes change the coefficient by 10 μV/K or more up to 10¹⁸ per cm³ at 600 K and up to 10¹⁹ at 900 K, and the second set's often at heavier doping and lower temperature too. Those values hang on the gap, and on giving electrons and holes the same relaxation time.", "A null Seebeck coefficient at one doping is where the Fermi level would lie over 0.5 eV beyond the gap, which wasn't calculated."]}, "run_times": {"this_property": ["r²SCAN single point, 2 runs (8 atoms): 23 s (4×4×4 k-mesh) and 77 s (432 k-points) on 4 vCPUs (AMD EPYC).", "r²SCAN single point with band energies, 2 runs (8 atoms, 200 k-points): 20 s (bands at 194 k-points) and 41 s (bands at 552 k-points) on 16 vCPUs (AMD EPYC).", "r²SCAN single point with band energies (8 atoms, 200 k-points, bands at 15 k-points): 30 s on 4 vCPUs (AMD EPYC).", "r²SCAN+SOC single point with band energies, 7 runs (8 atoms, 245 k-points): from 33 s (bands at 7 k-points) to 71 s (bands at 112 k-points) on 16 vCPUs (AMD EPYC), summing to 5.9 min.", "Gaussian-process model of a hybrid's correction to the bands, 5 runs: 1 to 2 s each on 4 vCPUs (AMD EPYC), summing to 7 s.", "HSE06+SOC single point with band energies, 4 runs (8 atoms, 16 k-points, light settings): from 4.0 min (bands at 12 k-points) to 5.1 min (bands at 18 k-points) on 16 vCPUs (AMD EPYC), summing to 17 min.", "BoltzTraP2, band interpolation and Boltzmann transport (8 atoms, 8 bands, 201 irreducible k-points): 11 s on 4 vCPUs (AMD EPYC).", "BoltzTraP2, band interpolation and search for valleys (8 atoms, 8 bands, 201 irreducible k-points): 11 s on 4 vCPUs (AMD EPYC).", "Together these used 6.6 vCPU-hours."]}}